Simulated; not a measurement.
{"series": "A free film of polar orthorhombic (Pca2₁) Hf0.5Zr0.5O2 with (101) faces, 8 layers of cations thick, at its crystal's own lattice, with n × (H2O taken up) on each face of the cell, with 1 × (H⁺ taken off on the polarisation's positive face and H⁺ added on its negative one) in the cell", "what_changes": "the number n", "about": "These values are gathered from the members' own records, and the series may have further members that aren't given here. A pair of members is compared in the methods that have both. The methods disagree on it if two put it in opposite orders, each by more than any stated margin, and it's otherwise too close to tell if one is within that margin. Signs are counted likewise. A percentage is null where the mean size is within the margin. Agreement between methods doesn't show that they're right.", "quantities": [{"quantity": "the mean surface energy of its two faces, against free H2O at 0 K, in J/m²", "methods_and_checks": ["Single points, in VASP unless another code is named, on r²SCAN+rVV10 structures that the learned potential PET-MAD searched, at 0 K with static nuclei. One-shot HSE06 is HSE06's energy and levels on r²SCAN+rVV10's orbitals, without self-consistency. It hasn't been checked against measurements. A search with twice the effort, from another seed, found a lower form, by over 0.02 J/m², in 3 of 34 films with an ending or moved ions that keep their phase. The largest gain was 0.09 J/m², or 8% of their mean surface energy. The records give the forms so found, but a film with no such start may have missed as much."], "members": [{"member": "n = 1", "note": "The bare film that its change counts from is only metastable, 0.21 J/m² over one that has left the phase, in r²SCAN+rVV10.", "r²SCAN+rVV10": 1.054, "r²SCAN": 0.878, "PBEsol": 0.826, "LDA": 0.909, "one-shot HSE06": 0.851, "HSE06": 0.846}, {"member": "n = 2", "note": "The bare film that its change counts from is only metastable, 0.21 J/m² over one that has left the phase, in r²SCAN+rVV10.", "r²SCAN+rVV10": 0.351, "r²SCAN": 0.222, "PBEsol": 0.194, "LDA": 0.129, "one-shot HSE06": 0.232}, {"member": "n = 3", "note": "The bare film that its change counts from is only metastable, 0.21 J/m² over one that has left the phase, in r²SCAN+rVV10.", "r²SCAN+rVV10": -0.099, "r²SCAN": -0.149, "PBEsol": -0.194, "LDA": -0.452, "one-shot HSE06": -0.029}, {"member": "n = 4", "note": "The first empty level of the film lies so near the vacuum's that it may be a state of the vacuum. The bare film that its change counts from is only metastable, 0.21 J/m² over one that has left the phase, in r²SCAN+rVV10. Some of its molecules are on no cation, and its levels depend on how those are turned, so they aren't compared.", "r²SCAN+rVV10": -0.503, "r²SCAN": -0.487, "PBEsol": -0.59, "LDA": -1.052, "one-shot HSE06": -0.282}], "agreement": {"margin": 0.02, "all methods": {"on_each_member's_sign": {"agree": 4, "disagree": 0}, "on_each_pair's_order": {"agree": 6, "disagree": 0}}, "r²SCAN against r²SCAN+rVV10": {"on_each_member's_sign": {"agree": 4, "disagree": 0}, "on_each_pair's_order": {"agree": 6, "disagree": 0}, "mean_difference": -0.0847, "mean_absolute_difference_as_percent_of_the_mean_size": 18.5, "mean_absolute_difference_in_changes_between_members_as_percent_of_their_mean_size": 12.8}, "PBEsol against r²SCAN+rVV10": {"on_each_member's_sign": {"agree": 4, "disagree": 0}, "on_each_pair's_order": {"agree": 6, "disagree": 0}, "mean_difference": -0.142, "mean_absolute_difference_as_percent_of_the_mean_size": 28.3, "mean_absolute_difference_in_changes_between_members_as_percent_of_their_mean_size": 9.5}, "LDA against r²SCAN+rVV10": {"on_each_member's_sign": {"agree": 4, "disagree": 0}, "on_each_pair's_order": {"agree": 6, "disagree": 0}, "mean_difference": -0.317, "mean_absolute_difference_as_percent_of_the_mean_size": 63.2, "mean_absolute_difference_in_changes_between_members_as_percent_of_their_mean_size": 26.2}, "one-shot HSE06 against r²SCAN+rVV10": {"on_each_member's_sign": {"agree": 4, "disagree": 0}, "on_each_pair's_order": {"agree": 6, "disagree": 0}, "mean_difference": -0.00775, "mean_absolute_difference_as_percent_of_the_mean_size": 30.5, "mean_absolute_difference_in_changes_between_members_as_percent_of_their_mean_size": 28.5}}}, {"quantity": "the film's energy over the compound's usual crystal, against free H2O at 0 K, in meV per cation", "methods_and_checks": ["Single points, in VASP unless another code is named, on r²SCAN+rVV10 structures that the learned potential PET-MAD searched, at 0 K with static nuclei. One-shot HSE06 is HSE06's energy and levels on r²SCAN+rVV10's orbitals, without self-consistency. It hasn't been checked against measurements. A search with twice the effort, from another seed, found a lower form, by over 0.02 J/m², in 3 of 34 films with an ending or moved ions that keep their phase. The largest gain was 0.09 J/m², or 8% of their mean surface energy. The records give the forms so found, but a film with no such start may have missed as much."], "members": [{"member": "n = 1", "note": "The bare film that its change counts from is only metastable, 0.21 J/m² over one that has left the phase, in r²SCAN+rVV10.", "r²SCAN+rVV10": 341.4, "r²SCAN": 306.7, "PBEsol": 292.5, "LDA": 304.2, "one-shot HSE06": 310.3, "HSE06": 309.5}, {"member": "n = 2", "note": "The bare film that its change counts from is only metastable, 0.21 J/m² over one that has left the phase, in r²SCAN+rVV10.", "r²SCAN+rVV10": 139.4, "r²SCAN": 118.4, "PBEsol": 111.0, "LDA": 80.4, "one-shot HSE06": 132.8}, {"member": "n = 3", "note": "The bare film that its change counts from is only metastable, 0.21 J/m² over one that has left the phase, in r²SCAN+rVV10.", "r²SCAN+rVV10": 10.3, "r²SCAN": 11.9, "PBEsol": -0.4, "LDA": -86.4, "one-shot HSE06": 57.9}, {"member": "n = 4", "note": "The first empty level of the film lies so near the vacuum's that it may be a state of the vacuum. The bare film that its change counts from is only metastable, 0.21 J/m² over one that has left the phase, in r²SCAN+rVV10. Some of its molecules are on no cation, and its levels depend on how those are turned, so they aren't compared.", "r²SCAN+rVV10": -105.7, "r²SCAN": -85.1, "PBEsol": -114.2, "LDA": -258.8, "one-shot HSE06": -14.9}], "agreement": {"margin": 3.0, "all methods": {"on_each_member's_sign": {"agree": 3, "disagree": 1}, "on_each_pair's_order": {"agree": 6, "disagree": 0}}, "r²SCAN against r²SCAN+rVV10": {"on_each_member's_sign": {"agree": 4, "disagree": 0}, "on_each_pair's_order": {"agree": 6, "disagree": 0}, "mean_difference": -8.37, "mean_absolute_difference_as_percent_of_the_mean_size": 13.1, "mean_absolute_difference_in_changes_between_members_as_percent_of_their_mean_size": 12.8}, "PBEsol against r²SCAN+rVV10": {"on_each_member's_sign": {"agree": 3, "disagree": 0, "too_close_to_tell": 1}, "on_each_pair's_order": {"agree": 6, "disagree": 0}, "mean_difference": -24.1, "mean_absolute_difference_as_percent_of_the_mean_size": 16.2, "mean_absolute_difference_in_changes_between_members_as_percent_of_their_mean_size": 9.4}, "LDA against r²SCAN+rVV10": {"on_each_member's_sign": {"agree": 3, "disagree": 1}, "on_each_pair's_order": {"agree": 6, "disagree": 0}, "mean_difference": -86.5, "mean_absolute_difference_as_percent_of_the_mean_size": 58.0, "mean_absolute_difference_in_changes_between_members_as_percent_of_their_mean_size": 26.2}, "one-shot HSE06 against r²SCAN+rVV10": {"on_each_member's_sign": {"agree": 4, "disagree": 0}, "on_each_pair's_order": {"agree": 6, "disagree": 0}, "mean_difference": 25.2, "mean_absolute_difference_as_percent_of_the_mean_size": 29.5, "mean_absolute_difference_in_changes_between_members_as_percent_of_their_mean_size": 28.6}}}, {"quantity": "the film's gap, in eV", "methods_and_checks": ["Single points, in VASP unless another code is named, on r²SCAN+rVV10 structures that the learned potential PET-MAD searched, at 0 K with static nuclei. One-shot HSE06 is HSE06's energy and levels on r²SCAN+rVV10's orbitals, without self-consistency. The crystals' ionisation energies in HSE06, one-shot or self-consistent, against 9 from photoemission on oxides and GaN: 7% off on average (our mark is 10%), and 3 are too large in size; the changes between them are 71% off (mark 50%), and 24 of 27 go the right way. This missed our marks. A search with twice the effort, from another seed, found a lower form, by over 0.02 J/m², in 3 of 34 films with an ending or moved ions that keep their phase. The largest gain was 0.09 J/m², or 8% of their mean surface energy. The records give the forms so found, but a film with no such start may have missed as much. With hydrogen on the faces, the levels depend on which of several nearly tied arrangements is lowest. In 33 of our first 94 watered films with several forms, those within 0.1 eV of each other differed by over 0.5 eV in the vacuum's step, and by up to 1.9 eV, or 30% of an ionisation energy. One-shot gaps are wider than self-consistent ones by 10% in TiO2, 32% in CeO2, and within 5% of them in our other compounds that had both."], "members": [{"member": "n = 1", "note": "The bare film that its change counts from is only metastable, 0.21 J/m² over one that has left the phase, in r²SCAN+rVV10.", "r²SCAN+rVV10": 4.38, "one-shot HSE06": 5.58, "HSE06": 5.48}, {"member": "n = 2", "note": "The bare film that its change counts from is only metastable, 0.21 J/m² over one that has left the phase, in r²SCAN+rVV10.", "r²SCAN+rVV10": 4.29, "one-shot HSE06": 5.53}, {"member": "n = 3", "note": "The bare film that its change counts from is only metastable, 0.21 J/m² over one that has left the phase, in r²SCAN+rVV10.", "r²SCAN+rVV10": 4.47, "one-shot HSE06": 5.42}, {"member": "n = 4", "note": "The first empty level of the film lies so near the vacuum's that it may be a state of the vacuum. The bare film that its change counts from is only metastable, 0.21 J/m² over one that has left the phase, in r²SCAN+rVV10. Some of its molecules are on no cation, and its levels depend on how those are turned, so they aren't compared."}], "agreement": {"margin": 0.05, "all methods": {"on_each_member's_sign": {"agree": 3, "disagree": 0}, "on_each_pair's_order": {"agree": 0, "disagree": 2, "too_close_to_tell": 1}}, "one-shot HSE06 against r²SCAN+rVV10": {"on_each_member's_sign": {"agree": 3, "disagree": 0}, "on_each_pair's_order": {"agree": 0, "disagree": 2, "too_close_to_tell": 1}, "mean_difference": 1.13, "mean_absolute_difference_as_percent_of_the_mean_size": 25.8, "mean_absolute_difference_in_changes_between_members_as_percent_of_their_mean_size": 161.1}}}, {"quantity": "the crystal's ionisation energy through the film's faces, as their mean, in eV", "methods_and_checks": ["Single points, in VASP unless another code is named, on r²SCAN+rVV10 structures that the learned potential PET-MAD searched, at 0 K with static nuclei. One-shot HSE06 is HSE06's energy and levels on r²SCAN+rVV10's orbitals, without self-consistency. The crystals' ionisation energies in HSE06, one-shot or self-consistent, against 9 from photoemission on oxides and GaN: 7% off on average (our mark is 10%), and 3 are too large in size; the changes between them are 71% off (mark 50%), and 24 of 27 go the right way. This missed our marks. A search with twice the effort, from another seed, found a lower form, by over 0.02 J/m², in 3 of 34 films with an ending or moved ions that keep their phase. The largest gain was 0.09 J/m², or 8% of their mean surface energy. The records give the forms so found, but a film with no such start may have missed as much. With hydrogen on the faces, the levels depend on which of several nearly tied arrangements is lowest. In 33 of our first 94 watered films with several forms, those within 0.1 eV of each other differed by over 0.5 eV in the vacuum's step, and by up to 1.9 eV, or 30% of an ionisation energy. One-shot gaps are wider than self-consistent ones by 10% in TiO2, 32% in CeO2, and within 5% of them in our other compounds that had both."], "members": [{"member": "n = 1", "note": "The bare film that its change counts from is only metastable, 0.21 J/m² over one that has left the phase, in r²SCAN+rVV10.", "r²SCAN+rVV10": 6.43, "one-shot HSE06": 7.18, "HSE06": 7.13}, {"member": "n = 2", "note": "The bare film that its change counts from is only metastable, 0.21 J/m² over one that has left the phase, in r²SCAN+rVV10.", "r²SCAN+rVV10": 6.15, "one-shot HSE06": 6.9}, {"member": "n = 3", "note": "The bare film that its change counts from is only metastable, 0.21 J/m² over one that has left the phase, in r²SCAN+rVV10.", "r²SCAN+rVV10": 5.52, "one-shot HSE06": 6.26}, {"member": "n = 4", "note": "The first empty level of the film lies so near the vacuum's that it may be a state of the vacuum. The bare film that its change counts from is only metastable, 0.21 J/m² over one that has left the phase, in r²SCAN+rVV10. Some of its molecules are on no cation, and its levels depend on how those are turned, so they aren't compared."}], "agreement": {"margin": 0.05, "all methods": {"on_each_member's_sign": {"agree": 3, "disagree": 0}, "on_each_pair's_order": {"agree": 3, "disagree": 0}}, "one-shot HSE06 against r²SCAN+rVV10": {"on_each_member's_sign": {"agree": 3, "disagree": 0}, "on_each_pair's_order": {"agree": 3, "disagree": 0}, "mean_difference": 0.747, "mean_absolute_difference_as_percent_of_the_mean_size": 12.4, "mean_absolute_difference_in_changes_between_members_as_percent_of_their_mean_size": 1.1}}}, {"quantity": "the energy of the change from the bare film, against free H2O at 0 K, in eV for the whole cell", "methods_and_checks": ["Single points, in VASP unless another code is named, on r²SCAN+rVV10 structures that the learned potential PET-MAD searched, at 0 K with static nuclei. One-shot HSE06 is HSE06's energy and levels on r²SCAN+rVV10's orbitals, without self-consistency. It hasn't been checked against measurements. A search with twice the effort, from another seed, found a lower form, by over 0.02 J/m², in 3 of 34 films with an ending or moved ions that keep their phase. The largest gain was 0.09 J/m², or 8% of their mean surface energy. The records give the forms so found, but a film with no such start may have missed as much."], "members": [{"member": "n = 1", "note": "The bare film that its change counts from is only metastable, 0.21 J/m² over one that has left the phase, in r²SCAN+rVV10.", "r²SCAN+rVV10": -5.296, "r²SCAN": -4.93, "PBEsol": -4.619, "LDA": -5.271, "one-shot HSE06": -4.376, "HSE06": -4.361}, {"member": "n = 2", "note": "The bare film that its change counts from is only metastable, 0.21 J/m² over one that has left the phase, in r²SCAN+rVV10.", "r²SCAN+rVV10": -8.527, "r²SCAN": -7.943, "PBEsol": -7.523, "LDA": -8.851, "one-shot HSE06": -7.217}, {"member": "n = 3", "note": "The bare film that its change counts from is only metastable, 0.21 J/m² over one that has left the phase, in r²SCAN+rVV10.", "r²SCAN+rVV10": -10.593, "r²SCAN": -9.647, "PBEsol": -9.306, "LDA": -11.52, "one-shot HSE06": -8.415}, {"member": "n = 4", "note": "The first empty level of the film lies so near the vacuum's that it may be a state of the vacuum. The bare film that its change counts from is only metastable, 0.21 J/m² over one that has left the phase, in r²SCAN+rVV10. Some of its molecules are on no cation, and its levels depend on how those are turned, so they aren't compared.", "r²SCAN+rVV10": -12.449, "r²SCAN": -11.199, "PBEsol": -11.127, "LDA": -14.279, "one-shot HSE06": -9.581}], "agreement": {"margin": 0.03, "all methods": {"on_each_member's_sign": {"agree": 4, "disagree": 0}, "on_each_pair's_order": {"agree": 6, "disagree": 0}}, "r²SCAN against r²SCAN+rVV10": {"on_each_member's_sign": {"agree": 4, "disagree": 0}, "on_each_pair's_order": {"agree": 6, "disagree": 0}, "mean_difference": 0.786, "mean_absolute_difference_as_percent_of_the_mean_size": 8.5, "mean_absolute_difference_in_changes_between_members_as_percent_of_their_mean_size": 12.8}, "PBEsol against r²SCAN+rVV10": {"on_each_member's_sign": {"agree": 4, "disagree": 0}, "on_each_pair's_order": {"agree": 6, "disagree": 0}, "mean_difference": 1.07, "mean_absolute_difference_as_percent_of_the_mean_size": 11.6, "mean_absolute_difference_in_changes_between_members_as_percent_of_their_mean_size": 9.4}, "LDA against r²SCAN+rVV10": {"on_each_member's_sign": {"agree": 4, "disagree": 0}, "on_each_pair's_order": {"agree": 6, "disagree": 0}, "mean_difference": -0.764, "mean_absolute_difference_as_percent_of_the_mean_size": 8.4, "mean_absolute_difference_in_changes_between_members_as_percent_of_their_mean_size": 26.2}, "one-shot HSE06 against r²SCAN+rVV10": {"on_each_member's_sign": {"agree": 4, "disagree": 0}, "on_each_pair's_order": {"agree": 6, "disagree": 0}, "mean_difference": 1.82, "mean_absolute_difference_as_percent_of_the_mean_size": 19.7, "mean_absolute_difference_in_changes_between_members_as_percent_of_their_mean_size": 28.5}}}, {"quantity": "the mean surface stress, in N/m", "methods_and_checks": ["Single points, in VASP unless another code is named, on r²SCAN+rVV10 structures that the learned potential PET-MAD searched, at 0 K with static nuclei. One-shot HSE06 is HSE06's energy and levels on r²SCAN+rVV10's orbitals, without self-consistency. It hasn't been checked against measurements. A search with twice the effort, from another seed, found a lower form, by over 0.02 J/m², in 3 of 34 films with an ending or moved ions that keep their phase. The largest gain was 0.09 J/m², or 8% of their mean surface energy. The records give the forms so found, but a film with no such start may have missed as much."], "members": [{"member": "n = 1", "note": "The bare film that its change counts from is only metastable, 0.21 J/m² over one that has left the phase, in r²SCAN+rVV10.", "r²SCAN+rVV10": 2.83}, {"member": "n = 2", "note": "The bare film that its change counts from is only metastable, 0.21 J/m² over one that has left the phase, in r²SCAN+rVV10.", "r²SCAN+rVV10": 1.05}, {"member": "n = 3", "note": "The bare film that its change counts from is only metastable, 0.21 J/m² over one that has left the phase, in r²SCAN+rVV10.", "r²SCAN+rVV10": 0.93}, {"member": "n = 4", "note": "The first empty level of the film lies so near the vacuum's that it may be a state of the vacuum. The bare film that its change counts from is only metastable, 0.21 J/m² over one that has left the phase, in r²SCAN+rVV10. Some of its molecules are on no cation, and its levels depend on how those are turned, so they aren't compared.", "r²SCAN+rVV10": 0.41}]}, {"quantity": "the vacuum's level beside the polarisation's negative face, over that beside its positive one, in eV", "methods_and_checks": ["Single points, in VASP unless another code is named, on r²SCAN+rVV10 structures that the learned potential PET-MAD searched, at 0 K with static nuclei. One-shot HSE06 is HSE06's energy and levels on r²SCAN+rVV10's orbitals, without self-consistency. It hasn't been checked against measurements. A search with twice the effort, from another seed, found a lower form, by over 0.02 J/m², in 3 of 34 films with an ending or moved ions that keep their phase. The largest gain was 0.09 J/m², or 8% of their mean surface energy. The records give the forms so found, but a film with no such start may have missed as much. With hydrogen on the faces, the levels depend on which of several nearly tied arrangements is lowest. In 33 of our first 94 watered films with several forms, those within 0.1 eV of each other differed by over 0.5 eV in the vacuum's step, and by up to 1.9 eV, or 30% of an ionisation energy."], "members": [{"member": "n = 1", "note": "The bare film that its change counts from is only metastable, 0.21 J/m² over one that has left the phase, in r²SCAN+rVV10.", "r²SCAN+rVV10": 0.29, "r²SCAN": 0.3, "PBEsol": 0.26, "LDA": 0.24}, {"member": "n = 2", "note": "The bare film that its change counts from is only metastable, 0.21 J/m² over one that has left the phase, in r²SCAN+rVV10.", "r²SCAN+rVV10": -1.26, "r²SCAN": -1.27, "PBEsol": -1.16, "LDA": -1.14}, {"member": "n = 3", "note": "The bare film that its change counts from is only metastable, 0.21 J/m² over one that has left the phase, in r²SCAN+rVV10.", "r²SCAN+rVV10": 0.0, "r²SCAN": -0.01, "PBEsol": 0.03, "LDA": 0.07}], "agreement": {"margin": 0.05, "all methods": {"on_each_member's_sign": {"agree": 2, "disagree": 0, "too_close_to_tell": 1}, "on_each_pair's_order": {"agree": 3, "disagree": 0}}, "r²SCAN against r²SCAN+rVV10": {"on_each_member's_sign": {"agree": 2, "disagree": 0, "too_close_to_tell": 1}, "on_each_pair's_order": {"agree": 3, "disagree": 0}, "mean_difference": -0.00333, "mean_absolute_difference_as_percent_of_the_mean_size": 1.9, "mean_absolute_difference_in_changes_between_members_as_percent_of_their_mean_size": 1.3}, "PBEsol against r²SCAN+rVV10": {"on_each_member's_sign": {"agree": 2, "disagree": 0, "too_close_to_tell": 1}, "on_each_pair's_order": {"agree": 3, "disagree": 0}, "mean_difference": 0.0333, "mean_absolute_difference_as_percent_of_the_mean_size": 10.3, "mean_absolute_difference_in_changes_between_members_as_percent_of_their_mean_size": 8.4}, "LDA against r²SCAN+rVV10": {"on_each_member's_sign": {"agree": 2, "disagree": 0, "too_close_to_tell": 1}, "on_each_pair's_order": {"agree": 3, "disagree": 0}, "mean_difference": 0.0467, "mean_absolute_difference_as_percent_of_the_mean_size": 15.5, "mean_absolute_difference_in_changes_between_members_as_percent_of_their_mean_size": 11.0}}}, {"quantity": "the polar shift in the film's middle, as a percentage of the crystal's", "methods_and_checks": ["Single points, in VASP unless another code is named, on r²SCAN+rVV10 structures that the learned potential PET-MAD searched, at 0 K with static nuclei. One-shot HSE06 is HSE06's energy and levels on r²SCAN+rVV10's orbitals, without self-consistency. It hasn't been checked against measurements. A search with twice the effort, from another seed, found a lower form, by over 0.02 J/m², in 3 of 34 films with an ending or moved ions that keep their phase. The largest gain was 0.09 J/m², or 8% of their mean surface energy. The records give the forms so found, but a film with no such start may have missed as much. With hydrogen on the faces, the levels depend on which of several nearly tied arrangements is lowest. In 33 of our first 94 watered films with several forms, those within 0.1 eV of each other differed by over 0.5 eV in the vacuum's step, and by up to 1.9 eV, or 30% of an ionisation energy."], "members": [{"member": "n = 1", "note": "The bare film that its change counts from is only metastable, 0.21 J/m² over one that has left the phase, in r²SCAN+rVV10.", "r²SCAN+rVV10": 114.0}, {"member": "n = 2", "note": "The bare film that its change counts from is only metastable, 0.21 J/m² over one that has left the phase, in r²SCAN+rVV10.", "r²SCAN+rVV10": 106.0}, {"member": "n = 3", "note": "The bare film that its change counts from is only metastable, 0.21 J/m² over one that has left the phase, in r²SCAN+rVV10.", "r²SCAN+rVV10": 107.0}, {"member": "n = 4", "note": "The first empty level of the film lies so near the vacuum's that it may be a state of the vacuum. The bare film that its change counts from is only metastable, 0.21 J/m² over one that has left the phase, in r²SCAN+rVV10. Some of its molecules are on no cation, and its levels depend on how those are turned, so they aren't compared.", "r²SCAN+rVV10": 108.0}]}]}